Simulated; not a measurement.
{"formula": "Ho2(CO3)(OH)4", "space_group": "P2_1/c", "property": "effective masses", "method": {"name": "r²SCAN+rVV10 without spin–orbit coupling or phonons, as the bare bands' conductivity masses, averaged over each edge's carriers at 300 K", "program": "Our DFT code and BoltzTraP2 26.3.1"}, "notes": ["A carrier's mass is the harmonic mean over directions.", "The distance to the next band is the least at one k-point, among the states within 0.1 eV of the edge.", "Real 4f levels, which are left out, can lie within the gap, and then take the place of a band edge.", "Coordinates of k are in the reciprocal axes of the conventional cell.", "The remaining notes are on the crystal's structure and ground state.", "Ho is calculated as trivalent, with its 4f electrons held in the core, so their moment and levels are left out. Its PAW file is pslibrary's, regenerated with an added f projector that was set by agreement with VASP.", "The gap in r²SCAN+rVV10 is usually too narrow, but the 4f levels that are left out, above all Pr's and Tb's, can really lie inside a wide gap, and make the real one narrower still."], "caution": "Some of these results are doubtful; see the notes after them.", "values": {"electron_mass_mₑ": 0.65, "electron_masses_by_direction_mₑ": {"at 20° from [101]": 0.84, "across that direction": 0.58}, "electron_density_of_states_mass_mₑ": 0.64, "effective_density_of_conduction_states_at_300_K_per_cm3": 1.3e+19, "conduction_bottom_at": "Γ", "distance_to_the_next_conduction_band_eV": 0.29, "hole_mass_mₑ": 8.2, "hole_masses_by_direction_mₑ": {"at 8° from a": 4.2, "along b": 14, "at 8° from the normal to the ab plane": 18}, "hole_density_of_states_mass_mₑ": 11, "effective_density_of_valence_states_at_300_K_per_cm3": 9.5e+20, "valence_top_at": "zone-boundary point k = (0.5, 0, 0)", "distance_to_the_next_valence_band_eV": 0.0}, "structure": {"cell": {"a": 6.205, "b": 5.94, "c": 15.198, "beta": 96.96}, "sites": [["Ho", "4e", 0.0789, 0.2383, 0.318], ["Ho", "4e", 0.0917, 0.2519, 0.5655], ["H", "4e", 0.2719, 0.6711, 0.0768], ["H", "4e", 0.3142, 0.5282, 0.4454], ["H", "4e", 0.3248, 0.5022, 0.6974], ["H", "4e", 0.3309, 0.5457, 0.2131], ["C", "4e", 0.4007, 0.5739, 0.8826], ["O", "4e", 0.1208, 0.6318, 0.059], ["O", "4e", 0.171, 0.028, 0.1897], ["O", "4e", 0.1756, 0.0467, 0.947], ["O", "4e", 0.1943, -0.0051, 0.7337], ["O", "4e", 0.1938, 0.6134, 0.8736], ["O", "4e", 0.4555, 0.1219, 0.3562], ["O", "4e", 0.4651, 0.2218, 0.5851]], "relaxed_in": "r²SCAN+rVV10", "starting_structure": "a calculated one from the Materials Project"}, "ground_state": {"method": "r²SCAN+rVV10", "program": "our DFT code", "energy_above_hull_meV_per_atom": 0, "magnetic_order_without_4f_moments": "none"}, "notes_on_the_results": {"on_the_method": {"known_error": "We have no test on bands as narrow as its holes', whose masses depend strongly on the functional, and whose real carriers often hop as small polarons."}}, "run_times": {"this_property": ["Our DFT code, r²SCAN+rVV10 single point with band energies, 7 runs (56 atoms, 18 k-points): from 10 s (bands at 1 k-point) to 1.9 min (bands at 255 k-points) on 16 vCPUs (AMD EPYC), summing to 6.8 min.", "BoltzTraP2, band interpolation and Boltzmann transport (56 atoms, 12 bands, 482 irreducible k-points): 15 s on 4 vCPUs (Intel Xeon).", "Together these used 1.8 vCPU-hours."]}}